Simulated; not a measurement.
{"formula": "Sr3Ga3TaSi2O14", "space_group": "P321", "property": "shifts of the vibrations at Γ with pressure", "method": {"name": "harmonic modes at Γ, from force constants by perturbation theory in r²SCAN, in cells with 2% less and more volume, with the shape and atoms relaxed", "program": "The DFT code, with our own scripts for the modes and their slopes", "known_error": "In our tests on 14 insulators without moments, half of 62 measured slopes, all under 10 cm⁻¹ per GPa, were met within 0.4, and nine in ten within 1.1."}, "notes": ["A Grüneisen parameter is −d ln ν/d ln V, and a slope is that times the frequency over the bulk modulus, both at zero pressure and 0 K.", "In our tests, two codes' Grüneisen parameters differed by up to 0.15 for lines above 170 cm⁻¹, and mostly by up to 0.4 for those from 90 to 150, and none under 90 was compared. For a line near 90 cm⁻¹ that pressure softens fast, they were −5.9 and −4.4.", "Polar modes are taken at their transverse frequencies.", "The values leave out spin–orbit coupling.", "The remaining notes are on the crystal's structure and ground state.", "In a wide-gap oxide of Ti, V, Nb, Ta, Mo or W, the gap in r²SCAN is typically 0 to 15% below the measured edge of absorption, by our tests."], "values": {"highest_mode_slope_cm-1_per_GPa": 4.0, "highest_mode_gruneisen_parameter": 0.42, "least_gruneisen_parameter_of_modes_from_50_cm-1": -1.0, "modes": [{"frequency_cm-1": 63, "symmetry": "A2", "allowed_in": "infrared", "gruneisen_parameter": 2.7, "slope_cm-1_per_GPa": 1.6, "kinetic_energy_and_motion": "O 70%, Sr 20%; turns SiO₄ groups"}, {"frequency_cm-1": 96, "symmetry": "E", "allowed_in": "Raman and infrared", "gruneisen_parameter": 2.5, "slope_cm-1_per_GPa": 2.3, "kinetic_energy_and_motion": "Sr 78%"}, {"frequency_cm-1": 97, "symmetry": "A2", "allowed_in": "infrared", "gruneisen_parameter": -1.0, "slope_cm-1_per_GPa": -0.9, "kinetic_energy_and_motion": "O 38%, Ta 31%, Sr 23%"}, {"frequency_cm-1": 112, "symmetry": "E", "allowed_in": "Raman and infrared", "gruneisen_parameter": 0.2, "slope_cm-1_per_GPa": 0.2, "kinetic_energy_and_motion": "Ga 44%, Sr 23%, O 22%"}, {"frequency_cm-1": 121, "symmetry": "E", "allowed_in": "Raman and infrared", "gruneisen_parameter": 1.1, "slope_cm-1_per_GPa": 1.2, "kinetic_energy_and_motion": "Sr 70%, O 15%"}, {"frequency_cm-1": 125, "symmetry": "A1", "allowed_in": "Raman", "gruneisen_parameter": 1.3, "slope_cm-1_per_GPa": 1.6, "kinetic_energy_and_motion": "Sr 79%"}, {"frequency_cm-1": 131, "symmetry": "A2", "allowed_in": "infrared", "gruneisen_parameter": 1.6, "slope_cm-1_per_GPa": 2.0, "kinetic_energy_and_motion": "Sr 71%, Ga 18%"}, {"frequency_cm-1": 146, "symmetry": "E", "allowed_in": "Raman and infrared", "gruneisen_parameter": 0.7, "slope_cm-1_per_GPa": 1.0, "kinetic_energy_and_motion": "Ga 33%, O 29%, Sr 26%"}, {"frequency_cm-1": 153, "symmetry": "A2", "allowed_in": "infrared", "gruneisen_parameter": -0.8, "slope_cm-1_per_GPa": -1.2, "kinetic_energy_and_motion": "O 55%, Sr 21%"}, {"frequency_cm-1": 158, "symmetry": "E", "allowed_in": "Raman and infrared", "gruneisen_parameter": 0.5, "slope_cm-1_per_GPa": 0.8, "kinetic_energy_and_motion": "Sr 33%, O 32%, Ta 23%"}, {"frequency_cm-1": 183, "symmetry": "E", "allowed_in": "Raman and infrared", "gruneisen_parameter": 1.55, "slope_cm-1_per_GPa": 2.7, "kinetic_energy_and_motion": "O 56%, Ga 24%"}, {"frequency_cm-1": 194, "symmetry": "E", "allowed_in": "Raman and infrared", "gruneisen_parameter": 1.99, "slope_cm-1_per_GPa": 3.7, "kinetic_energy_and_motion": "O 57%, Sr 21%"}, {"frequency_cm-1": 195, "symmetry": "A1", "allowed_in": "Raman", "gruneisen_parameter": 1.8, "slope_cm-1_per_GPa": 3.4, "kinetic_energy_and_motion": "O 48%, Ga 39%"}, {"frequency_cm-1": 205, "symmetry": "A1", "allowed_in": "Raman", "gruneisen_parameter": 0.33, "slope_cm-1_per_GPa": 0.6, "kinetic_energy_and_motion": "O 62%, Si 21%; shifts SiO₄ groups"}, {"frequency_cm-1": 227, "symmetry": "E", "allowed_in": "Raman and infrared", "gruneisen_parameter": 0.98, "slope_cm-1_per_GPa": 2.1, "kinetic_energy_and_motion": "O 48%, Ga 46%"}, {"frequency_cm-1": 239, "symmetry": "A2", "allowed_in": "infrared", "gruneisen_parameter": 0.55, "slope_cm-1_per_GPa": 1.3, "kinetic_energy_and_motion": "Ga 58%, O 18%"}, {"frequency_cm-1": 244, "symmetry": "A1", "allowed_in": "Raman", "gruneisen_parameter": 0.66, "slope_cm-1_per_GPa": 1.5, "kinetic_energy_and_motion": "O 83%"}, {"frequency_cm-1": 254, "symmetry": "E", "allowed_in": "Raman and infrared", "gruneisen_parameter": 0.2, "slope_cm-1_per_GPa": 0.5, "kinetic_energy_and_motion": "O 65%, Ga 29%"}, {"frequency_cm-1": 260, "symmetry": "A2", "allowed_in": "infrared", "gruneisen_parameter": 2.03, "slope_cm-1_per_GPa": 5.0, "kinetic_energy_and_motion": "O 58%, Sr 24%"}, {"frequency_cm-1": 283, "symmetry": "A2", "allowed_in": "infrared", "gruneisen_parameter": 0.5, "slope_cm-1_per_GPa": 1.3, "kinetic_energy_and_motion": "Ga 43%, Ta 24%, O 23%"}, {"frequency_cm-1": 292, "symmetry": "E", "allowed_in": "Raman and infrared", "gruneisen_parameter": 0.33, "slope_cm-1_per_GPa": 0.9, "kinetic_energy_and_motion": "O 88%"}, {"frequency_cm-1": 302, "symmetry": "E", "allowed_in": "Raman and infrared", "gruneisen_parameter": 0.39, "slope_cm-1_per_GPa": 1.1, "kinetic_energy_and_motion": "O 78%"}, {"frequency_cm-1": 326, "symmetry": "E", "allowed_in": "Raman and infrared", "gruneisen_parameter": 0.87, "slope_cm-1_per_GPa": 2.7, "kinetic_energy_and_motion": "O 85%"}, {"frequency_cm-1": 346, "symmetry": "A1", "allowed_in": "Raman", "gruneisen_parameter": 0.25, "slope_cm-1_per_GPa": 0.8, "kinetic_energy_and_motion": "O 67%, Ga 30%"}, {"frequency_cm-1": 435, "symmetry": "E", "allowed_in": "Raman and infrared", "gruneisen_parameter": 0.77, "slope_cm-1_per_GPa": 3.2, "kinetic_energy_and_motion": "O 88%; bends SiO₄ groups"}, {"frequency_cm-1": 450, "symmetry": "E", "allowed_in": "Raman and infrared", "gruneisen_parameter": 0.95, "slope_cm-1_per_GPa": 4.1, "kinetic_energy_and_motion": "O 93%"}, {"frequency_cm-1": 475, "symmetry": "E", "allowed_in": "Raman and infrared", "gruneisen_parameter": 0.92, "slope_cm-1_per_GPa": 4.2, "kinetic_energy_and_motion": "O 88%"}, {"frequency_cm-1": 505, "symmetry": "A2", "allowed_in": "infrared", "gruneisen_parameter": 1.22, "slope_cm-1_per_GPa": 5.9, "kinetic_energy_and_motion": "O 87%"}, {"frequency_cm-1": 515, "symmetry": "E", "allowed_in": "Raman and infrared", "gruneisen_parameter": 1.17, "slope_cm-1_per_GPa": 5.7, "kinetic_energy_and_motion": "O 79%"}, {"frequency_cm-1": 546, "symmetry": "E", "allowed_in": "Raman and infrared", "gruneisen_parameter": 0.73, "slope_cm-1_per_GPa": 3.8, "kinetic_energy_and_motion": "O 61%, Si 28%; bends SiO₄ groups"}, {"frequency_cm-1": 554, "symmetry": "A1", "allowed_in": "Raman", "gruneisen_parameter": 1.48, "slope_cm-1_per_GPa": 7.8, "kinetic_energy_and_motion": "O 99%"}, {"frequency_cm-1": 587, "symmetry": "E", "allowed_in": "Raman and infrared", "gruneisen_parameter": 0.76, "slope_cm-1_per_GPa": 4.2, "kinetic_energy_and_motion": "O 71%, Si 17%"}, {"frequency_cm-1": 595, "symmetry": "A2", "allowed_in": "infrared", "gruneisen_parameter": 0.75, "slope_cm-1_per_GPa": 4.3, "kinetic_energy_and_motion": "O 75%; stretches Ga–O"}, {"frequency_cm-1": 601, "symmetry": "A1", "allowed_in": "Raman", "gruneisen_parameter": 0.63, "slope_cm-1_per_GPa": 3.6, "kinetic_energy_and_motion": "O 80%, Si 18%; bends SiO₄ groups"}, {"frequency_cm-1": 627, "symmetry": "A2", "allowed_in": "infrared", "gruneisen_parameter": 0.91, "slope_cm-1_per_GPa": 5.4, "kinetic_energy_and_motion": "O 88%; stretches Ga–O"}, {"frequency_cm-1": 662, "symmetry": "E", "allowed_in": "Raman and infrared", "gruneisen_parameter": 0.57, "slope_cm-1_per_GPa": 3.6, "kinetic_energy_and_motion": "O 94%; stretches Ga–O"}, {"frequency_cm-1": 698, "symmetry": "E", "allowed_in": "Raman and infrared", "gruneisen_parameter": 0.96, "slope_cm-1_per_GPa": 6.4, "kinetic_energy_and_motion": "O 91%; stretches Ga–O"}, {"frequency_cm-1": 810, "symmetry": "A1", "allowed_in": "Raman", "gruneisen_parameter": 0.42, "slope_cm-1_per_GPa": 3.2, "kinetic_energy_and_motion": "O 98%; stretches Ga–O"}, {"frequency_cm-1": 873, "symmetry": "E", "allowed_in": "Raman and infrared", "gruneisen_parameter": 0.63, "slope_cm-1_per_GPa": 5.2, "kinetic_energy_and_motion": "O 64%, Si 36%; stretches Si–O antisymmetrically"}, {"frequency_cm-1": 888, "symmetry": "A2", "allowed_in": "infrared", "gruneisen_parameter": 0.49, "slope_cm-1_per_GPa": 4.1, "kinetic_energy_and_motion": "O 98%; stretches Si–O symmetrically"}, {"frequency_cm-1": 892, "symmetry": "A1", "allowed_in": "Raman", "gruneisen_parameter": 0.46, "slope_cm-1_per_GPa": 4.0, "kinetic_energy_and_motion": "O 98%; stretches Si–O symmetrically"}, {"frequency_cm-1": 930, "symmetry": "E", "allowed_in": "Raman and infrared", "gruneisen_parameter": 0.5, "slope_cm-1_per_GPa": 4.4, "kinetic_energy_and_motion": "O 67%, Si 33%; stretches Si–O antisymmetrically"}, {"frequency_cm-1": 993, "symmetry": "A2", "allowed_in": "infrared", "gruneisen_parameter": 0.42, "slope_cm-1_per_GPa": 3.9, "kinetic_energy_and_motion": "O 56%, Si 44%; stretches Si–O antisymmetrically"}, {"frequency_cm-1": 999, "symmetry": "A1", "allowed_in": "Raman", "gruneisen_parameter": 0.42, "slope_cm-1_per_GPa": 4.0, "kinetic_energy_and_motion": "O 57%, Si 43%; stretches Si–O antisymmetrically"}], "bulk_modulus_GPa": 105, "percent_change_of_axes_for_1_percent_of_volume": {"a": 0.39, "c": 0.23}}, "structure": {"cell": {"a": 8.306, "c": 5.079}, "sites": [["Sr", "3e", 0.4282, 0, 0], ["Ga", "3f", 0.7457, 0, 0.5], ["Ta", "1a", 0, 0, 0], ["Si", "2d", "1/3", "2/3", 0.5357], ["O", "2d", "1/3", "2/3", 0.2214], ["O", "6g", 0.0949, 0.2218, 0.2311], ["O", "6g", 0.167, 0.6927, 0.6692]], "relaxed_in": "r²SCAN", "starting_structure": "a measured one from the Crystallography Open Database"}, "ground_state": {"method": "r²SCAN", "program": "dft", "energy_above_hull_meV_per_atom": 0, "magnetic_order": "none"}, "notes_on_the_results": {"notes": ["A separate calculation of its harmonic spectrum, by frozen waves, found no imaginary mode at its own wavevectors."]}, "run_times": {"this_property": ["r²SCAN relaxation in a fixed cell, 5 runs (23 atoms, 180 k-points): from 15 s (1 step) to 34 s (5 steps) on 16 vCPUs (AMD EPYC), summing to 2.0 min.", "r²SCAN DFPT Γ-point phonons with their ground state, 3 runs (23 atoms, 36 k-points): 32 to 55 s each on 16 vCPUs (AMD EPYC), summing to 2.2 min.", "Together these used 69 vCPU-minutes."]}}